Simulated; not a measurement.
{"formula": "HoTaO4", "space_group": "C2/c", "property": "band gap under pressure", "method": {"name": "r²SCAN, from cells of slightly less and more volume with the shape and atoms relaxed, at 0 K", "program": "our DFT code", "known_error": "In our tests of r²SCAN on nine mostly stiff crystals without moments, the gap's dE/d ln V was on average 1.0 eV from the measured one and its dE/dP 7 meV per GPa, though a soft crystal's error per GPa can be many times that; none of those tests used our PAW files with 4f in the core."}, "notes": ["With 4f held in the core, the band edges are those of the other electrons, and the real crystal may have a 4f level between them.", "The slopes leave out spin–orbit coupling, which can change them.", "The remaining notes are on the crystal's structure and ground state.", "Ho is calculated as trivalent, with its 4f electrons held in the core, so their moment and levels are left out. Its PAW file is pslibrary's, regenerated with an added f projector that was set by agreement with VASP.", "The gap in r²SCAN is usually too narrow, but the 4f levels that are left out, above all Pr's and Tb's, can really lie inside a wide gap, and make the real one narrower still.", "The ground state's values with spin–orbit coupling are our DFT code's without it, plus the changes that VASP finds in r²SCAN, since our DFT code can't add it with our PAW files that hold 4f electrons in the core."], "caution": "Some of these results are doubtful; see the notes after them.", "values": {"gap_slope_with_pressure_meV_per_GPa": 1.9, "gap_slope_with_log_volume_eV": -0.31, "least_direct_gap_slope_with_log_volume_eV": 0.82, "hydrostatic_bulk_modulus_GPa": 169}, "structure": {"cell": {"a": 6.963, "b": 10.901, "c": 5.048, "beta": 130.83}, "sites": [["Ho", "4e", 0, 0.1312, 0.25], ["Ta", "4e", 0, 0.6026, 0.25], ["O", "8f", 0.1587, 0.2894, 0.6604], ["O", "8f", 0.2442, 0.4687, 0.2133]], "relaxed_in": "r²SCAN", "starting_structure": "a calculated one from the Materials Project"}, "ground_state": {"method": "r²SCAN", "program": "our DFT code", "energy_above_hull_meV_per_atom": 0, "band_gap_eV": 4.66, "band_gap_with_spin_orbit_eV": 4.62, "magnetic_order_without_4f_moments": "none"}, "notes_on_the_results": {"notes": ["With 2% less and more volume (steps of 0.02 in ln V), and the shape and atoms relaxed, the pressure changes by +3.54 and −3.22 GPa, which is a bulk modulus of 169 GPa. Each 1% of volume changes a by 0.28%, b by 0.46% and c by 0.24%, and the angles too.", "The r²SCAN gap changes by +9 meV when squeezed and by −4 meV when stretched, so dE/d ln V is −0.31 eV and dE/dP is 1.9 meV per GPa. The two sides differ, so that slope is rough.", "The least direct gap changes by −14 meV when squeezed and by +19 meV when stretched, so its dE/d ln V is 0.82 eV and its dE/dP is −4.9 meV per GPa.", "A slope of under 1 eV in the volume is within the method's error, so even its sign is unsure."]}, "run_times": {"this_property": ["Our DFT code, r²SCAN relaxation in a fixed cell, 9 runs (12 atoms, 288 k-points): from 7 s (2 steps) to 20 s (7 steps) on 16 vCPUs (AMD EPYC), summing to 2.0 min.", "Our DFT code, r²SCAN single point with band energies, 3 runs (12 atoms): from 9 s (60 k-points, bands at 45 k-points) to 12 s (75 k-points, bands at 65 k-points) on 4 vCPUs (AMD EPYC), summing to 33 s.", "Together these used 34 vCPU-minutes."]}}